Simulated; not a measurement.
{"film": "amorphous In–Zn oxide (In:Zn = 1:3)", "defect": "none", "method": "Plane-wave PAW DFT in VASP 6.6.1, with the potentials In_d, Ga_d_GW, Zn, O and H, at 450 eV, in a periodic amorphous cell of about 72 metal atoms, made self-consistent at the one k-point (¼, ¼, ¼). Each run begins with a rough one in PBEsol, which in a charged cell gives a BRMIX warning, as it starts from neutral atoms. Every run is a single point at a structure that r²SCAN relaxed in our DFT code, in a cell that a learned potential had quenched. r²SCAN and LAK are meta-GGAs, and HSE06 is a screened hybrid. A quadrupole coupling, as NMR sees it, is C_Q = eQV_zz/h, where V_zz is the largest principal value in size of the electric field gradient at the nucleus, with the atoms at rest and no spin. η is that tensor's asymmetry, from 0 to 1, and near 1 the sign of C_Q means little. Q is 2.85783 for ²H, −25.58 for ¹⁷O, 772 for ¹¹⁵In, 107 for ⁷¹Ga and 122 for ⁶⁷Zn, in mb (Pyykkö, Mol. Phys. 116, 1328, 2018), the last good to 8%. The cores are frozen, so their polarisation is left out. Semicore r²SCAN frees the s and p shells under the metals' d shells, with their _sv_GW potentials at 520 eV. In, Ga and Zn count as bonded to O within 2.65, 2.35 and 2.5 Å, and to H within 2.45, 2.2 and 2.25, and H to O within 1.3.", "film's_making": "The film is modelled by 7 cubic, periodic and stoichiometric cells of 153 atoms, with no surface and no hydrogen of their own. A learned potential cooled each from a melt, at 30 K/ps from 1,900 to 700 K, at no pressure. Most compositions were cooled more slowly, but those like this one then tend to crystallise. 3 more of this film's cells were dropped for beginning to crystallise. r²SCAN relaxed the cells to zero pressure, though a cube keeps a shear stress of about 1 GPa, and aged them: it put a vacancy (neutral, and +2) or a proton at each O, or a hydride beside each metal atom, relaxed, undid that and relaxed again, and kept any form that was over 0.04 eV lower with no O–O or metal–metal bond. A wider search can still find lower ones. A sputtered or ALD film isn't made so, and its structure may differ.", "known_errors": "Against PySCF's r²SCAN with all electrons in 11 small molecules, the gradients at In, Ga and Zn were on average 10 to 12% too small with the usual potentials, and 2 to 4% with semicore ones, which free the next s and p shells. With either they were about 4% too small at O, and 3% too large at H. In four cells of amorphous InGaZnO₄, semicore potentials raised In's by 10%, Ga's by 9% and Zn's by 4%. No value here is corrected for that. In five defects' cells with the usual potentials, a cutoff of 600 eV or four k-points moved an element's in r²SCAN by under 1% on average. No larger cell was tried, and no second code has repeated a film.", "lab_check": "Against seven measured couplings of Zn, Ga and O in crystalline oxides and hydroxides, r²SCAN's median miss was 20%, which misses our bar of 15%, LAK's 20% and HSE06's 18%. r²SCAN's were 20 to 26% too small at three Ga, 43% at the one Zn, and up to 17% too large at three O. With semicore potentials, which we tried afterwards, its median miss was 18%. We found none at In or H, or in a film.", "series": "Quadrupole couplings: perfect cells of amorphous In–Zn oxide (In:Zn = 1:3)", "cell": {"name": "cell 1", "atoms": "In18 Zn54 O81", "side_Å": 12.35, "film's_density_g/cm³": 6.03}, "¹¹⁵In": {"columns": "the atom (and its neighbours), its shortest and longest bonds in Å, C_Q in MHz in r²SCAN, LAK, HSE06 and semicore r²SCAN, and η in r²SCAN", "rows": ["0 (6 O) 2.15 2.22 78 77 83 77 0.32", "1 (5 O) 2.10 2.26 246 244 257 267 0.23", "2 (6 O) 2.10 2.57 246 245 256 275 0.41", "3 (5 O) 2.11 2.22 232 229 245 263 0.68", "4 (5 O) 2.01 2.27 -252 -250 -270 -261 0.23", "5 (6 O) 2.13 2.25 65 65 66 -71 0.88", "6 (6 O) 2.10 2.29 -233 -231 -243 -244 0.38", "7 (5 O) 2.07 2.20 179 177 187 204 0.87", "8 (6 O) 2.09 2.58 265 264 276 296 0.08", "9 (5 O) 2.10 2.20 218 217 230 240 0.92", "10 (6 O) 2.07 2.25 -212 -210 -223 -221 0.82", "11 (6 O) 2.09 2.40 285 282 298 302 0.32", "12 (5 O) 2.07 2.22 -152 -151 -160 -170 0.31", "13 (6 O) 2.12 2.40 -227 -226 -240 -244 0.42", "14 (5 O) 2.13 2.22 205 203 220 244 0.39", "15 (6 O) 2.18 2.31 130 130 139 161 0.53", "16 (4 O) 2.07 2.09 138 139 149 -154 0.94", "17 (5 O) 2.08 2.19 228 226 240 270 0.43"], "mean_size_of_C_Q_MHz": {"all": {"r²SCAN": 200, "LAK": 198, "HSE06": 210, "semicore r²SCAN": 220}, "the 8 with 5 O": {"r²SCAN": 214, "LAK": 212, "HSE06": 226, "semicore r²SCAN": 240}, "the 9 with 6 O": {"r²SCAN": 193, "LAK": 192, "HSE06": 203, "semicore r²SCAN": 210}}}, "⁶⁷Zn": {"columns": "the atom (and its neighbours), its shortest and longest bonds in Å, C_Q in MHz in r²SCAN, LAK, HSE06 and semicore r²SCAN, and η in r²SCAN", "rows": ["18 (4 O) 1.97 2.04 13.8 14.3 14.2 14.4 0.94", "19 (5 O) 1.98 2.46 9.9 10.3 10.2 9.7 0.51", "20 (4 O) 1.92 2.07 -20.0 -20.4 -20.7 -20.9 0.23", "21 (4 O) 1.93 1.97 -11.6 -11.8 -12.1 -11.9 0.49", "22 (4 O) 1.89 2.14 -23.9 -24.2 -24.7 -24.3 0.63", "23 (4 O) 1.91 2.05 21.6 22.1 22.0 21.8 0.72", "24 (4 O) 1.95 2.14 20.7 21.3 21.3 21.1 0.71", "25 (4 O) 1.98 2.05 21.4 21.9 21.7 22.6 0.27", "26 (3 O) 1.86 1.97 55.3 56.3 56.1 57.0 0.43", "27 (4 O) 1.96 2.17 45.0 46.2 45.1 47.1 0.33", "28 (4 O) 1.92 2.03 -15.0 -15.2 -15.6 -15.0 0.55", "29 (4 O) 1.91 1.99 -11.2 -11.4 -11.7 -11.3 0.89", "30 (4 O) 1.93 2.07 12.3 12.4 12.6 12.7 0.10", "31 (4 O) 1.95 2.01 9.7 9.9 10.1 10.3 0.88", "32 (4 O) 1.98 2.15 16.9 17.2 17.2 18.1 0.23", "33 (4 O) 1.89 2.06 34.1 34.8 34.6 34.7 0.56", "34 (4 O) 1.92 1.99 19.4 19.7 19.8 20.6 0.21", "35 (4 O) 1.95 2.04 45.5 46.4 45.8 47.3 0.33", "36 (4 O) 1.95 2.04 -16.6 -17.0 -17.3 -17.7 0.59", "37 (4 O) 1.91 2.06 -21.6 -21.9 -22.6 -22.5 0.83", "38 (4 O) 1.92 2.10 35.9 36.4 36.4 37.5 0.44", "39 (4 O) 1.94 1.98 -10.9 -11.1 -11.3 -11.7 0.72", "40 (4 O) 1.92 2.08 24.4 24.8 24.9 24.2 0.69", "41 (4 O) 1.88 2.17 -34.8 -35.2 -36.6 -35.9 0.90", "42 (5 O) 2.00 2.17 16.8 17.3 16.8 17.4 0.70", "43 (4 O) 1.95 2.09 21.9 22.5 22.4 23.0 0.80", "44 (4 O) 1.92 2.01 -10.8 -10.9 -11.2 -10.5 0.98", "45 (4 O) 1.97 2.00 13.1 13.4 13.2 14.2 0.54", "46 (4 O) 1.93 2.08 -20.3 -20.6 -21.1 -20.7 0.84", "47 (4 O) 1.92 2.06 14.6 14.7 15.0 15.5 0.85", "48 (4 O) 1.90 2.04 -24.8 -25.2 -26.0 -25.5 0.61", "49 (4 O) 1.93 2.02 17.0 17.4 17.5 17.4 0.79", "50 (4 O) 1.93 2.04 23.1 23.5 23.4 23.7 0.65", "51 (4 O) 1.90 2.06 26.4 26.9 27.0 27.3 0.47", "52 (4 O) 1.88 2.02 -15.2 -15.4 -16.1 -16.2 0.39", "53 (4 O) 1.94 2.02 15.9 16.1 16.2 16.4 0.71", "54 (5 O) 1.97 2.17 13.9 14.2 14.0 14.0 0.22", "55 (4 O) 1.94 2.03 20.2 20.6 20.4 21.6 0.69", "56 (4 O) 1.91 2.07 16.8 17.2 17.3 17.6 0.50", "57 (4 O) 1.93 2.02 -10.4 -10.6 -11.0 -10.3 0.73", "58 (4 O) 1.97 2.03 15.2 15.5 15.3 16.3 0.92", "59 (4 O) 1.87 2.09 20.9 21.3 -21.3 21.4 0.98", "60 (4 O) 1.96 2.03 37.3 38.1 37.6 38.4 0.19", "61 (4 O) 1.97 2.00 -14.9 -15.2 -15.5 -16.1 0.94", "62 (4 O) 1.92 2.05 17.3 17.5 17.6 17.7 0.47", "63 (4 O) 1.90 2.20 25.2 25.7 25.8 25.2 0.22", "64 (4 O) 1.95 2.11 16.6 17.0 16.7 17.5 0.36", "65 (5 O) 1.95 2.39 -15.5 -15.8 -16.3 -15.8 0.36", "66 (5 O) 2.01 2.15 10.8 10.9 10.7 11.5 0.51", "67 (4 O) 1.94 2.03 -15.4 -15.7 -16.2 -18.0 0.50", "68 (4 O) 1.92 2.13 33.9 34.7 34.3 35.3 0.95", "69 (4 O) 1.94 2.08 29.8 30.6 30.2 31.1 0.66", "70 (4 O) 1.97 1.98 18.0 18.3 18.2 20.0 0.67", "71 (4 O) 1.98 2.11 -20.6 -21.1 -21.5 -22.3 0.78"], "mean_size_of_C_Q_MHz": {"all": {"r²SCAN": 20.8, "LAK": 21.2, "HSE06": 21.3, "semicore r²SCAN": 21.6}, "the 48 with 4 O": {"r²SCAN": 20.9, "LAK": 21.3, "HSE06": 21.4, "semicore r²SCAN": 21.7}, "the 5 with 5 O": {"r²SCAN": 13.4, "LAK": 13.7, "HSE06": 13.6, "semicore r²SCAN": 13.7}}}, "¹⁷O": {"columns": "the atom (and its neighbours), its shortest and longest bonds in Å, C_Q in MHz in r²SCAN, LAK, HSE06 and semicore r²SCAN, and η in r²SCAN", "rows": ["72 (Zn3) 1.86 1.95 2.87 2.69 3.00 2.87 0.39", "73 (InZn3) 1.94 2.18 3.29 3.14 3.42 3.30 0.38", "74 (InZn3) 1.97 2.26 -3.25 -3.12 -3.41 -3.24 0.87", "75 (Zn4) 1.94 2.08 1.38 1.32 -1.41 1.37 0.98", "76 (InZn3) 1.99 2.07 -2.86 -2.69 -3.03 -2.83 0.25", "77 (In2Zn2) 1.98 2.20 2.21 2.18 2.28 2.21 0.81", "78 (InZn3) 1.95 2.19 3.14 2.95 3.27 3.13 0.47", "79 (Zn4) 1.91 2.00 1.88 1.88 1.90 1.86 0.33", "80 (InZn3) 1.93 2.09 -2.17 -2.01 -2.34 -2.16 0.64", "81 (In2Zn2) 2.00 2.16 -1.24 -1.12 -1.45 -1.24 0.84", "82 (Zn4) 1.99 2.13 2.71 -2.57 2.84 2.69 0.98", "83 (Zn4) 1.86 2.08 2.71 2.60 2.75 2.71 0.84", "84 (In4) 2.16 2.32 -2.22 -2.07 -2.37 -2.20 0.23", "85 (InZn3) 2.01 2.16 2.01 1.95 2.05 1.99 0.69", "86 (In2Zn2) 1.99 2.20 2.21 1.99 2.38 2.20 0.81", "87 (In2Zn2) 1.95 2.20 2.86 2.78 2.90 2.84 0.69", "88 (InZn2) 1.98 2.08 2.37 2.23 2.53 2.35 0.86", "89 (InZn3) 1.93 2.11 4.54 4.32 4.68 4.50 0.12", "90 (Zn4) 1.91 2.05 -2.33 -2.30 -2.38 -2.30 0.52", "91 (InZn3) 1.96 2.13 -3.52 -3.38 -3.68 -3.49 0.23", "92 (Zn4) 1.90 2.05 -1.01 -0.97 -1.03 -1.00 0.80", "93 (InZn3) 1.92 2.58 4.00 3.67 4.24 4.00 0.61", "94 (In2Zn) 1.92 2.15 3.49 3.26 3.68 3.49 0.40", "95 (Zn4) 1.94 1.98 3.02 2.89 3.08 3.00 0.48", "96 (Zn4) 1.91 2.04 2.06 -1.97 2.10 2.05 0.95", "97 (Zn4) 1.92 2.04 -1.46 -1.33 -1.52 -1.44 0.67", "98 (In3Zn) 2.04 2.14 -1.78 -1.66 -1.91 -1.78 0.25", "99 (InZn3) 1.93 2.15 1.77 1.66 1.90 1.77 0.75", "100 (In2Zn2) 1.98 2.25 1.79 1.78 1.76 1.77 0.57", "101 (Zn4) 1.98 2.09 -1.65 -1.56 -1.68 -1.64 0.94", "102 (In2Zn2) 2.06 2.20 -3.61 -3.45 -3.78 -3.57 0.73", "103 (Zn3) 1.89 1.92 3.86 3.55 4.04 3.85 0.67", "104 (In2Zn2) 1.95 2.22 -1.79 -1.71 -1.86 -1.77 0.69", "105 (Zn4) 1.92 2.17 -2.16 -2.09 -2.18 -2.15 0.60", "106 (InZn3) 1.92 2.13 -2.96 -2.86 -3.06 -2.94 0.85", "107 (Zn4) 1.98 2.02 -2.33 -2.26 -2.38 -2.32 0.62", "108 (Zn3) 1.88 1.96 -3.78 -3.58 3.92 -3.75 0.97", "109 (InZn3) 1.92 2.18 3.48 3.30 3.63 3.47 0.34", "110 (Zn4) 1.98 2.14 -1.83 -1.71 -1.91 -1.82 0.67", "111 (InZn3) 1.97 2.46 4.44 4.24 4.58 4.43 0.48", "112 (InZn3) 1.96 2.18 1.60 1.50 1.71 1.60 0.90", "113 (InZn3) 1.97 2.11 -2.39 -2.23 -2.55 -2.38 0.65", "114 (Zn4) 1.92 2.01 1.59 1.57 1.64 1.59 0.62", "115 (InZn3) 1.95 2.17 -1.33 -1.26 -1.41 -1.32 0.34", "116 (InZn3) 1.98 2.18 2.26 2.15 2.33 2.25 0.38", "117 (In2Zn2) 1.97 2.17 -1.40 -1.25 -1.56 -1.39 0.84", "118 (InZn3) 1.94 2.11 4.31 4.12 4.48 4.30 0.29", "119 (In3Zn2) 2.07 2.57 1.81 -1.66 2.01 1.82 0.97", "120 (In2Zn2) 1.98 2.29 3.18 3.02 3.33 3.16 0.57", "121 (Zn4) 1.98 2.20 -2.26 -2.11 -2.31 -2.23 0.54", "122 (In2Zn2) 1.95 2.27 -2.53 -2.37 -2.58 -2.51 0.70", "123 (In3Zn) 2.07 2.24 4.30 4.05 4.56 4.30 0.77", "124 (Zn4) 1.92 2.02 2.10 1.89 2.21 2.09 0.67", "125 (InZn3) 1.94 2.13 -1.35 -1.29 -1.37 -1.35 0.76", "126 (In2Zn2) 1.96 2.31 -1.49 -1.43 -1.60 -1.49 0.41", "127 (In2Zn2) 1.95 2.25 3.75 3.65 3.80 3.73 0.23", "128 (InZn3) 1.93 2.10 -1.82 -1.70 -1.98 -1.82 0.83", "129 (In3Zn) 2.02 2.45 4.14 3.88 4.32 4.11 0.40", "130 (In3Zn) 1.98 2.40 -0.96 -0.95 -0.97 -0.96 0.19", "131 (In2Zn) 1.95 2.25 -4.70 -4.46 -4.87 -4.68 0.84", "132 (InZn3) 1.88 2.22 2.88 2.71 2.96 2.88 0.35", "133 (In2Zn2) 2.05 2.18 -1.93 -1.91 -1.92 -1.90 0.20", "134 (In2Zn2) 1.92 2.18 0.96 0.88 1.08 0.98 0.91", "135 (In3Zn) 2.07 2.39 -4.16 -3.99 -4.37 -4.14 0.79", "136 (In2Zn2) 1.90 2.22 1.25 1.25 1.21 1.22 0.81", "137 (InZn3) 1.89 2.14 1.92 1.86 1.96 1.90 0.46", "138 (InZn3) 1.97 2.16 1.40 1.32 1.47 1.39 0.78", "139 (InZn3) 1.95 2.22 1.91 1.78 1.99 1.90 0.55", "140 (InZn3) 2.00 2.16 1.84 1.72 2.00 1.85 0.97", "141 (InZn3) 1.97 2.21 3.15 2.87 3.36 3.15 0.88", "142 (InZn3) 1.91 2.15 2.78 2.68 2.85 2.78 0.27", "143 (InZn3) 1.96 2.08 2.77 2.67 2.86 2.76 0.45", "144 (InZn3) 1.93 2.26 3.15 3.00 3.28 3.15 0.62", "145 (InZn3) 1.94 2.40 5.18 4.83 5.40 5.16 0.83", "146 (In2Zn2) 1.92 2.18 1.66 1.57 1.74 1.65 0.36", "147 (InZn2) 1.87 2.01 5.16 4.78 5.42 5.15 0.59", "148 (In2Zn2) 1.93 2.25 -2.06 -1.96 -2.16 -2.05 0.96", "149 (In2Zn2) 2.09 2.17 4.26 3.85 4.54 4.25 0.34", "150 (InZn3) 1.97 2.22 2.59 2.41 2.72 2.58 0.67", "151 (InZn3) 1.96 2.12 1.23 1.06 1.33 1.22 0.34", "152 (In2Zn2) 2.01 2.32 3.31 3.20 3.43 3.30 0.33"], "mean_size_of_C_Q_MHz": {"all": {"r²SCAN": 2.58, "LAK": 2.44, "HSE06": 2.69, "semicore r²SCAN": 2.57}, "the 7 with 3 metals": {"r²SCAN": 3.75, "LAK": 3.51, "HSE06": 3.92, "semicore r²SCAN": 3.73}, "the 73 with 4 metals": {"r²SCAN": 2.48, "LAK": 2.35, "HSE06": 2.58, "semicore r²SCAN": 2.47}}}, "run_times": ["r²SCAN ground state, with core levels and field gradients, in VASP (153 atoms): 464 s on 16 vCPUs (AMD EPYC).", "LAK ground state, with core levels and field gradients, in VASP (153 atoms): 387 s on 16 vCPUs (Intel Xeon).", "HSE06 ground state, with core levels and field gradients, in VASP (153 atoms): 2,797 s on 16 vCPUs (AMD EPYC).", "semicore r²SCAN ground state, with core levels and field gradients, in VASP (153 atoms): 1,563 s on 16 vCPUs (Intel Xeon)."]}